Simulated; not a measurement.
{"formula": "ScPdSi", "space_group": "Pnma", "property": "electric field gradients and quadrupole couplings", "method": {"name": "r²SCAN", "program": "dft", "known_error": "In our tests on 74 crystals, 83 quadrupole couplings of various elements lay typically 10% from the measured ones, and within 25% four times in five, though small ones can be far off."}, "notes": ["The gradients are for atoms at rest. Vzz is the tensor's principal value of largest size. A coupling is the size of eQVzz/h, for the isotope's tabulated quadrupole moment Q (Stone, IAEA, INDC(NDS)-0833, 2021)."], "caution": "Some of these results are doubtful; see the notes after them.", "values": {"sites": {"Sc": {"Vzz_1e21_V_per_m2": -0.7, "asymmetry": 0.69, "Vzz_axis": "towards a neighbouring Pd", "isotope": "45Sc", "quadrupole_coupling_size_MHz": 3.74, "highest_NQR_line_MHz": 0.761}, "Pd": {"Vzz_1e21_V_per_m2": null}, "Si": {"Vzz_1e21_V_per_m2": 1.54, "asymmetry": 0.73}}}, "structure": {"cell": {"a": 6.574, "b": 4.069, "c": 7.415}, "sites": [["Sc", "4c", 0.0087, 0.25, 0.1939], ["Pd", "4c", 0.1709, 0.25, 0.5729], ["Si", "4c", 0.2829, 0.25, 0.8928]], "relaxed_in": "r²SCAN", "starting_structure": "a calculated one from the Materials Project"}, "ground_state": {"method": "r²SCAN", "program": "dft", "energy_above_hull_meV_per_atom": 0, "magnetic_order": "none"}, "notes_on_the_results": {"notes": ["In 10²¹ V/m², Vzz comes out as +3.98 (asymmetry 0.74) at Pd. That isn't given as a value, since it's what is left of large parts that cancel, on which our codes have disagreed.", "At Si, a coarser mesh of k-points may change the gradient by up to a quarter, or by 0.04 × 10²¹ V/m² where it is small."]}, "run_times": {"this_property": ["r²SCAN single point with electric field gradients (12 atoms, 924 k-points): 7 s on 16 vCPUs (AMD EPYC).", "r²SCAN single point with electric field gradients (12 atoms, 450 k-points): 25 s on 4 vCPUs (AMD EPYC).", "Together these used 3.5 vCPU-minutes."]}}